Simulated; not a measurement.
{"formula": "Ba2CdSbP", "space_group": "P2_1/m", "property": "refractive index and optical absorption", "method": {"name": "r²SCAN+rVV10 by independent particles, moved to HSE06's gap, without excitons, local fields, phonons or spin–orbit coupling", "program": "dft", "known_error": "In our tests on 54 crystals with direct gaps over 1.2 eV, it missed the refractive index measured below the gap by 3% on average, while Abbe numbers were about a quarter too high, and absorption near the edge was often only half the measured."}, "notes": ["If p, d or f levels of Sb form a band edge, spin–orbit coupling mixes them, which can brighten a weak or forbidden transition, though not one that parity forbids, and can shrink the spread between polarisations.", "The onsets share the error of HSE06's gap. In our tests on 150 semiconductors to which it gave 1 to 4 eV, HSE06 missed the measured gap by 0.3 eV on average, and was up to about 1 eV too narrow in ionic ones.", "The remaining notes are on the crystal's structure and ground state.", "Without spin–orbit coupling, a narrow gap in r²SCAN+rVV10 of a compound of Sb, Te, Hg or Tl can be too wide as well as too narrow."], "values": {"refractive_index_at_long_wavelengths": 3.04, "electronic_permittivity": 9.23, "refractive_index_at_589_nm": 3.9, "refractive_index_at_589_nm_by_polarisation": {"at 52° from c": 3.6, "at 37° from a": 3.79, "along b": 4.29}, "birefringence_at_long_wavelengths": 0.461, "birefringence_at_589_nm": 0.687, "abbe_number": null, "onset_of_direct_absorption_at_1_per_μm_eV": 1.5, "onset_above_band_gap_eV": 0.47, "onset_of_direct_absorption_at_10_per_μm_eV": 1.83, "direct_absorption_at_589_nm_per_μm": 21, "efficiency_of_an_ideal_solar_cell_0.5_μm_thick_by_direct_absorption_percent": 21.0}, "structure": {"cell": {"a": 8.009, "b": 4.708, "c": 9.767, "beta": 105.83}, "sites": [["Ba", "2e", 0.1748, 0.25, 0.3928], ["Ba", "2e", 0.2285, 0.25, 0.9689], ["Cd", "2e", 0.5189, 0.25, 0.7285], ["Sb", "2e", 0.6855, 0.25, 0.306], ["P", "2e", 0.8377, 0.25, 0.8261]], "relaxed_in": "r²SCAN+rVV10", "starting_structure": "a calculated one from the Alexandria database"}, "ground_state": {"method": "r²SCAN+rVV10", "program": "dft", "energy_above_hull_meV_per_atom": 26, "magnetic_order": "none"}, "notes_on_the_results": {"notes": ["Every transition is moved up by 0.29 eV, which makes the least direct gap 1.09 eV, as in HSE06. The band gap in HSE06 is 1.03 eV, and without phonons nothing is absorbed between the two.", "The transition across r²SCAN+rVV10's least direct gap, at Γ, is forbidden or nearly so: its Kane energy 2|p|²/m is under 0.01 eV. The first transition at that point whose mean Kane energy is 1 eV or more lies 0.43 eV higher.", "Direct absorption that is under 1 per μm, but can still matter in a thick piece, begins at the least direct gap of 1.09 eV.", "Some polarisation reaches 1 per μm at 1.37 eV, and at 1.75 eV all of them do, a spread of 0.38 eV. The first polarisation lies along b and the last at 25° from c, 90° apart.", "Up to 8 eV, the mean ε₂, smoothed by 0.1 eV, has a peak of 12 at 2.6 eV.", "Light of 589 nm lies above the direct gap, so the index there is the real part of a complex one, which we haven't tested and which can change fast with the wavelength. The mean index doesn't rise from 656 nm to 486, where it is 4.00 and 3.53, so it has no Abbe number.", "Sunlight (AM1.5G) offers 46.6 mA/cm² above the band gap of 1.03 eV, of which a film 500 nm thick on a mirror, with no reflection at its front, absorbs 31.2 by direct transitions. With only the radiative loss of a perfect absorber with that gap, a film's efficiency would be 21.0%.", "Spin–orbit coupling, which is left out, narrows the band gap by 0.05 eV, but hardly changes the least direct one."]}, "run_times": {"this_property": ["HSE06 single point with band energies (10 atoms, 50 k-points, bands at 6 k-points): 42 s on 16 vCPUs (Intel Xeon).", "r²SCAN+rVV10 single point with independent-particle optics (10 atoms, 96 k-points, 48-point k-mesh for the optics, 141 bands, k·p interpolation between the k-points): 3.1 min on 4 vCPUs (Intel Xeon).", "r²SCAN+rVV10 single point with independent-particle optics (10 atoms, 96 k-points, 1 k-point for the optics, 38 empty bands): 1.7 min on 4 vCPUs (Intel Xeon).", "Together these used 31 vCPU-minutes."]}}